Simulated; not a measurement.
{"material": "amorphous Be₀.₈Al₀.₂O₁.₁ on monolayer MoS₂", "family": "amorphous insulators on monolayer channels", "design": {"channel": "MoS2", "host": "Be", "guest": "Al", "share": 0.2, "nitrogen": 0}, "what": "one periodic stack of amorphous Be₀.₈Al₀.₂O₁.₁ and monolayer MoS₂, with two interfaces", "formula": "Al16Be64Mo12H8O92S24", "method": "A stack is periodic, with one perfect trigonal prismatic sheet of 12 formula units between the two faces of a film of the insulator. The film was melted and quenched alone by the learned potential PET-MAD, with every mass set to 25 u, and four hydrogens on each face, which extra anions balance (two H₂O in an oxide). Restraints kept it within 21 Å, the anions apart, and each hydrogen on an anion near its face. That potential, with D3's dispersion, laid the sheet on the film and set the stack's height. Then r²SCAN+rVV10 relaxed its atoms for up to about eight steps at Γ, and r²SCAN at one other k-point lined up the sheet and the film's middle by the potentials at their atoms. The insulator's edges are medians over 6 cells of the glass alone, which PET-MAD quenched and r²SCAN relaxed. They are from PBE0 with 1/ε∞ of exact exchange, in one snapshot of PET-MAD's zero-point and 300 K vibrations. The sheet is cut from the 2H crystal, as r²SCAN+rVV10 relaxes that. Its edges are the free sheet's in HSE06, each moved as spin–orbit coupling moves r²SCAN's. The code is our DFT code, but for the crystal, the spin–orbit shifts and the glass's ε∞, which are VASP's.", "check_against_measurements": {"summary": "This method failed its check, against 20 barriers for holes by photoemission on MoS₂ and WS₂ of one or more layers. A change of insulator was 1.31 eV off (root mean square), where 0.5 was allowed and predicting no change gives 1.28. The values were 1.0 eV off, and the worst, one each of TiO₂ and ZnO, 2.5 eV. Three changes of channel on silica were 0.95 eV off, against 0.57. Six conduction edges by internal photoemission were from 0.4 eV too low to 1.4 eV too high. These figures are from before hydrogen was tethered to the anions in the melt. The channel's gap, which the barrier for electrons subtracts, is unchecked, as are the density, the permittivity and the bonds.", "properties": {}}, "caveats": ["The barriers rest on the dipoles of the film's faces, which the potential and the assumed amount of hydrogen set, and the standard errors leave that out. The potential feels no long-range field, and nothing keeps a film unpolarised. So a stack's barriers are for the film's middle, between faces whose own can differ by 2 eV. An insulator that is grown on a sheet may meet it quite differently, and its screening of the sheet's gap isn't included.", "A stack has a gap if r²SCAN gives it over 0.3 eV at its one k-point. The others are averaged in, and the mean is unsound if they are the majority.", "By our own rule, a cell is partly crystallised if its cations' strongest Bragg peak is over half a perfect crystal's. Glassy ones have 0.15 to 0.4 of it, and some lie between.", "The hybrid's gaps of these glasses can miss those of real films by about 2 eV either way. Silica's is 9.9 eV against a measured 8.9 (Afanas'ev and Stesmans, 2000).", "The quick quench leaves defects in some films, such as molecules of water, or silicon with under four anions."], "this_stack": {"electron_barrier_ev": 3.704, "hole_barrier_ev": 2.208, "r2scan_gap_at_one_k_point_ev": 1.883}, "mean_of_all_stacks": {"electron_barrier_ev": 3.667, "hole_barrier_ev": 2.246, "percent_with_a_gap": 100.0}, "partly_crystallised": false, "strongest_bragg_peak_of_the_cations": 0.159, "closest_pair_across_without_hydrogen": {"atoms": "S–Be", "angstrom": 2.33}, "hydrogens_on_no_anion": 0, "oxygens_with_two_or_more_hydrogens": 0, "quench_ps": 13.8, "structure_from_learned_potential": {"lattice_angstrom": [[11.0, 0.0, 0.0], [-5.5, 9.526, 0.0], [0.0, 0.0, 24.574]], "sites_fractional": [["Mo", 0.1548, 0.6452, 0.0617], ["S", 0.8232, 0.313, 0.9976], ["S", 0.8189, 0.312, 0.1242], ["Mo", 0.3219, 0.9777, 0.0597], ["S", 0.9891, 0.646, 0.9987], ["S", 0.9873, 0.6445, 0.125], ["Mo", 0.1525, 0.1444, 0.061], ["S", 0.8206, 0.8141, 0.9999], ["S", 0.8202, 0.8112, 0.1255], ["Mo", 0.3216, 0.4806, 0.0613], ["S", 0.9863, 0.147, 0.9991], ["S", 0.9887, 0.1463, 0.1255], ["Mo", 0.4878, 0.8113, 0.061], ["S", 0.1542, 0.4786, 0.9985], ["S", 0.1555, 0.4799, 0.1253], ["Mo", 0.4902, 0.3119, 0.0592], ["S", 0.1528, 0.9778, 0.9979], ["S", 0.1569, 0.9793, 0.1241], ["Mo", 0.6538, 0.6453, 0.0613], ["S", 0.3198, 0.3127, 0.9974], ["S", 0.3227, 0.3105, 0.1223], ["Mo", 0.8209, 0.9798, 0.0625], ["S", 0.4876, 0.6451, 0.9977], ["S", 0.4881, 0.6458, 0.1247], ["Mo", 0.655, 0.1448, 0.0599], ["S", 0.3207, 0.81, 0.9974], ["S", 0.3219, 0.8134, 0.1241], ["Mo", 0.8214, 0.479, 0.0608], ["S", 0.4885, 0.1441, 0.9958], ["S", 0.4886, 0.1433, 0.1218], ["Mo", 0.9876, 0.8115, 0.0619], ["S", 0.6573, 0.4818, 0.9966], ["S", 0.6544, 0.4784, 0.1233], ["Mo", 0.9877, 0.3128, 0.0622], ["S", 0.6555, 0.9774, 0.9976], ["S", 0.6529, 0.9797, 0.1246], ["Be", 0.038, 0.1514, 0.5649], ["O", 0.9667, 0.0169, 0.3865], ["Be", 0.586, 0.5052, 0.5803], ["O", 0.5944, 0.8007, 0.2804], ["O", 0.4901, 0.2893, 0.2128], ["Be", 0.2059, 0.3463, 0.7062], ["O", 0.9669, 0.1685, 0.5092], ["O", 0.7328, 0.6872, 0.7372], ["Be", 0.2711, 0.0281, 0.4954], ["O", 0.3062, 0.6311, 0.7437], ["O", 0.6917, 0.5908, 0.6314], ["O", 0.6011, 0.5773, 0.2583], ["O", 0.27, 0.8083, 0.3942], ["O", 0.6895, 0.1285, 0.5265], ["O", 0.1133, 0.9343, 0.643], ["Be", 0.3223, 0.7097, 0.8033], ["O", 0.8055, 0.7491, 0.4516], ["O", 0.4569, 0.7461, 0.837], ["O", 0.2174, 0.5549, 0.8342], ["Al", 0.9281, 0.1012, 0.6603], ["O", 0.0272, 0.5438, 0.763], ["Be", 0.797, 0.0744, 0.4976], ["O", 0.6356, 0.9835, 0.7889], ["O", 0.7193, 0.9893, 0.6213], ["O", 0.062, 0.5238, 0.4101], ["Be", 0.3925, 0.5599, 0.6277], ["Be", 0.9363, 0.5092, 0.5362], ["O", 0.9824, 0.9414, 0.28], ["Al", 0.2291, 0.6082, 0.5476], ["O", 0.3533, 0.4124, 0.7406], ["Be", 0.8645, 0.4048, 0.2741], ["O", 0.942, 0.7645, 0.5626], ["Be", 0.9471, 0.6122, 0.7229], ["O", 0.2571, 0.8052, 0.7807], ["O", 0.7462, 0.9182, 0.5181], ["Be", 0.8697, 0.4246, 0.7737], ["O", 0.9891, 0.9778, 0.7936], ["O", 0.9946, 0.2385, 0.6121], ["O", 0.4849, 0.3222, 0.3215], ["Be", 0.5307, 0.2657, 0.52], ["Al", 0.8977, 0.8473, 0.7444], ["O", 0.426, 0.1114, 0.5102], ["O", 0.4929, 0.2949, 0.7838], ["O", 0.0989, 0.3502, 0.7495], ["O", 0.5385, 0.3302, 0.5781], ["Be", 0.1811, 0.2919, 0.2662], ["Be", 0.1487, 0.3505, 0.6089], ["O", 0.2103, 0.1775, 0.2383], ["O", 0.7643, 0.2816, 0.7955], ["Al", 0.7553, 0.6342, 0.3941], ["O", 0.203, 0.2066, 0.8159], ["Be", 0.6092, 0.8569, 0.8284], ["Be", 0.3268, 0.7762, 0.7191], ["Be", 0.3889, 0.5592, 0.7194], ["Al", 0.6758, 0.9455, 0.6941], ["O", 0.9755, 0.6612, 0.6635], ["O", 0.2543, 0.7972, 0.6674], ["O", 0.0223, 0.7759, 0.7549], ["Be", 0.3592, 0.3386, 0.3396], ["Al", 0.3753, 0.7651, 0.353], ["Be", 0.2935, 0.264, 0.4495], ["O", 0.2917, 0.409, 0.3014], ["O", 0.4723, 0.923, 0.4669], ["O", 0.899, 0.1364, 0.8089], ["Be", 0.7894, 0.9454, 0.5767], ["O", 0.3469, 0.2128, 0.6613], ["Al", 0.8563, 0.62, 0.6116], ["Be", 0.6612, 0.7023, 0.2918], ["Be", 0.015, 0.3222, 0.5195], ["O", 0.5351, 0.1214, 0.2875], ["O", 0.5887, 0.4883, 0.4137], ["Be", 0.7101, 0.8003, 0.4784], ["O", 0.2128, 0.238, 0.5751], ["O", 0.9538, 0.2757, 0.3569], ["Be", 0.2918, 0.8286, 0.4597], ["Al", 0.5836, 0.0478, 0.4137], ["Be", 0.3708, 0.2914, 0.6064], ["Be", 0.0622, 0.7398, 0.5234], ["O", 0.7999, 0.0248, 0.3225], ["O", 0.8318, 0.931, 0.6997], ["O", 0.1972, 0.8651, 0.495], ["O", 0.8024, 0.247, 0.2679], ["O", 0.7502, 0.6035, 0.8355], ["O", 0.7698, 0.7511, 0.34], ["O", 0.5484, 0.707, 0.4652], ["O", 0.7854, 0.134, 0.7086], ["Be", 0.69, 0.1909, 0.6846], ["O", 0.684, 0.2143, 0.6252], ["Be", 0.1139, 0.0597, 0.8436], ["Be", 0.0864, 0.689, 0.7956], ["Be", 0.6577, 0.3755, 0.4205], ["Be", 0.8985, 0.1961, 0.296], ["Be", 0.0074, 0.9033, 0.598], ["O", 0.2844, 0.6677, 0.294], ["Be", 0.7593, 0.2818, 0.5033], ["Al", 0.5787, 0.4139, 0.2618], ["O", 0.1723, 0.4278, 0.5439], ["Be", 0.0502, 0.0843, 0.2521], ["O", 0.0025, 0.0533, 0.8882], ["O", 0.089, 0.6323, 0.5589], ["Al", 0.4192, 0.1906, 0.7214], ["O", 0.1759, 0.9758, 0.3531], ["Be", 0.8864, 0.0061, 0.8397], ["O", 0.8168, 0.4639, 0.5805], ["Be", 0.2174, 0.5891, 0.4235], ["Be", 0.1487, 0.5007, 0.7658], ["O", 0.7519, 0.0793, 0.4337], ["Be", 0.6317, 0.2834, 0.7724], ["Be", 0.6426, 0.9332, 0.3156], ["O", 0.2429, 0.4445, 0.6547], ["O", 0.1783, 0.9614, 0.8628], ["Be", 0.9372, 0.5389, 0.4346], ["O", 0.0367, 0.6711, 0.8559], ["O", 0.4262, 0.4683, 0.5867], ["O", 0.3301, 0.5984, 0.3818], ["Be", 0.5065, 0.028, 0.523], ["O", 0.29, 0.6758, 0.4791], ["Be", 0.6778, 0.335, 0.599], ["O", 0.1155, 0.7747, 0.3004], ["Be", 0.1896, 0.8937, 0.7578], ["Be", 0.2922, 0.5383, 0.3217], ["O", 0.368, 0.6802, 0.5938], ["Be", 0.7781, 0.7466, 0.8628], ["Be", 0.6531, 0.0806, 0.5916], ["O", 0.7918, 0.4921, 0.7452], ["Al", 0.0569, 0.1809, 0.7736], ["Be", 0.7331, 0.5752, 0.7744], ["O", 0.2573, 0.0375, 0.7344], ["O", 0.4263, 0.4815, 0.8539], ["O", 0.4865, 0.9678, 0.5815], ["Be", 0.8834, 0.6368, 0.866], ["Be", 0.1879, 0.846, 0.3556], ["Be", 0.7816, 0.1483, 0.7802], ["O", 0.0094, 0.4951, 0.2998], ["Be", 0.5227, 0.2061, 0.3349], ["O", 0.6629, 0.5827, 0.5251], ["Al", 0.5357, 0.5391, 0.4726], ["Al", 0.4057, 0.8366, 0.6284], ["Be", 0.8801, 0.9215, 0.3312], ["O", 0.5051, 0.6346, 0.6768], ["O", 0.0216, 0.2054, 0.2633], ["O", 0.5755, 0.1856, 0.7209], ["O", 0.3706, 0.3909, 0.4859], ["Be", 0.0024, 0.4307, 0.3581], ["O", 0.7655, 0.4639, 0.2624], ["Al", 0.1428, 0.0759, 0.3981], ["Al", 0.3731, 0.3535, 0.8053], ["O", 0.7414, 0.8587, 0.8482], ["O", 0.5369, 0.9202, 0.3593], ["O", 0.8137, 0.5055, 0.3947], ["Be", 0.0857, 0.8985, 0.3004], ["O", 0.264, 0.2576, 0.3877], ["Be", 0.2995, 0.3823, 0.5426], ["Be", 0.1197, 0.7984, 0.6557], ["O", 0.206, 0.1042, 0.4654], ["O", 0.4931, 0.8733, 0.6935], ["Al", 0.8812, 0.1137, 0.3869], ["Be", 0.458, 0.7703, 0.4747], ["O", 0.0927, 0.1529, 0.7], ["O", 0.5809, 0.1998, 0.3914], ["O", 0.9121, 0.7746, 0.8967], ["O", 0.9446, 0.9986, 0.5952], ["Be", 0.1307, 0.6449, 0.2912], ["O", 0.9331, 0.6179, 0.4869], ["Be", 0.6437, 0.637, 0.6821], ["Be", 0.8236, 0.6702, 0.5033], ["Be", 0.1929, 0.0792, 0.6794], ["Be", 0.3843, 0.5868, 0.8514], ["O", 0.9192, 0.3787, 0.5038], ["O", 0.6614, 0.3337, 0.4821], ["Be", 0.0618, 0.8138, 0.8798], ["Be", 0.3414, 0.2346, 0.2071], ["H", 0.5016, 0.1419, 0.2541], ["H", 0.5252, 0.7624, 0.2521], ["H", 0.8129, 0.5646, 0.2661], ["H", 0.6979, 0.1921, 0.2724], ["H", 0.276, 0.9907, 0.8613], ["H", 0.9745, 0.9753, 0.9125], ["H", 0.1507, 0.544, 0.862], ["H", 0.5509, 0.9831, 0.7785]]}, "structure_after_r2scan": {"lattice_angstrom": [[11.0, 0.0, 0.0], [-5.5, 9.526, 0.0], [0.0, 0.0, 24.574]], "sites_fractional": [["Mo", 0.1288, 0.6239, 0.0606], ["S", 0.7969, 0.2909, 0.9965], ["S", 0.7934, 0.2907, 0.1238], ["Mo", 0.2949, 0.9564, 0.059], ["S", 0.9626, 0.6245, 0.9972], ["S", 0.9609, 0.6231, 0.1241], ["Mo", 0.1272, 0.1232, 0.0603], ["S", 0.794, 0.7925, 0.998], ["S", 0.7935, 0.789, 0.1247], ["Mo", 0.2954, 0.458, 0.0602], ["S", 0.9601, 0.1252, 0.9983], ["S", 0.9625, 0.1241, 0.125], ["Mo", 0.4616, 0.7905, 0.0601], ["S", 0.128, 0.4569, 0.9971], ["S", 0.1297, 0.4583, 0.1246], ["Mo", 0.4636, 0.2905, 0.0582], ["S", 0.1261, 0.9561, 0.9971], ["S", 0.129, 0.9567, 0.1237], ["Mo", 0.6277, 0.624, 0.0598], ["S", 0.2935, 0.2902, 0.9961], ["S", 0.2981, 0.2893, 0.122], ["Mo", 0.7947, 0.9578, 0.0617], ["S", 0.4607, 0.6238, 0.9962], ["S", 0.4621, 0.6245, 0.1239], ["Mo", 0.6287, 0.1235, 0.0594], ["S", 0.2944, 0.7889, 0.996], ["S", 0.2955, 0.7918, 0.1236], ["Mo", 0.7951, 0.4575, 0.0596], ["S", 0.4623, 0.1225, 0.9949], ["S", 0.4616, 0.1225, 0.1215], ["Mo", 0.9605, 0.79, 0.0607], ["S", 0.6301, 0.4591, 0.9951], ["S", 0.6285, 0.4574, 0.1219], ["Mo", 0.962, 0.2913, 0.0614], ["S", 0.6296, 0.9566, 0.9966], ["S", 0.6269, 0.9577, 0.1241], ["Be", 0.0534, 0.1592, 0.566], ["O", 0.9718, 0.0226, 0.386], ["Be", 0.5883, 0.5064, 0.5808], ["O", 0.6002, 0.8079, 0.2792], ["O", 0.4912, 0.294, 0.212], ["Be", 0.2103, 0.3472, 0.7068], ["O", 0.9738, 0.1733, 0.5107], ["O", 0.7393, 0.6905, 0.7382], ["Be", 0.2762, 0.0356, 0.496], ["O", 0.3115, 0.6343, 0.7444], ["O", 0.6951, 0.5913, 0.6323], ["O", 0.6058, 0.5831, 0.2571], ["O", 0.274, 0.8164, 0.394], ["O", 0.6961, 0.1345, 0.5271], ["O", 0.1157, 0.9353, 0.6448], ["Be", 0.3297, 0.7138, 0.8035], ["O", 0.8098, 0.7537, 0.452], ["O", 0.4653, 0.7508, 0.8369], ["O", 0.2252, 0.5596, 0.8357], ["Al", 0.9332, 0.1051, 0.6609], ["O", 0.0329, 0.5466, 0.7643], ["Be", 0.8031, 0.0794, 0.4988], ["O", 0.6453, 0.9748, 0.7817], ["O", 0.7276, 0.9972, 0.6231], ["O", 0.0671, 0.5294, 0.4097], ["Be", 0.4, 0.5653, 0.6276], ["Be", 0.9423, 0.5151, 0.5356], ["O", 0.9821, 0.9433, 0.2797], ["Al", 0.2356, 0.6148, 0.5473], ["O", 0.3591, 0.4146, 0.7406], ["Be", 0.868, 0.4108, 0.2742], ["O", 0.9468, 0.7695, 0.5636], ["Be", 0.9521, 0.6151, 0.7234], ["O", 0.2637, 0.8095, 0.7816], ["O", 0.7514, 0.923, 0.5197], ["Be", 0.8744, 0.4271, 0.7746], ["O", 0.9966, 0.9811, 0.7943], ["O", 0.0033, 0.2458, 0.6139], ["O", 0.4888, 0.3271, 0.3207], ["Be", 0.5379, 0.2704, 0.5195], ["Al", 0.904, 0.8512, 0.745], ["O", 0.4322, 0.1167, 0.5098], ["O", 0.4988, 0.2966, 0.7845], ["O", 0.1049, 0.3529, 0.7507], ["O", 0.5441, 0.3329, 0.5776], ["Be", 0.1834, 0.2948, 0.2664], ["Be", 0.1397, 0.3793, 0.6137], ["O", 0.2112, 0.177, 0.2396], ["O", 0.7693, 0.2825, 0.7962], ["Al", 0.7574, 0.6396, 0.3942], ["O", 0.2101, 0.2111, 0.8169], ["Be", 0.6183, 0.8551, 0.826], ["Be", 0.3335, 0.7785, 0.7185], ["Be", 0.3905, 0.5597, 0.7183], ["Al", 0.6821, 0.9522, 0.6979], ["O", 0.98, 0.6615, 0.6637], ["O", 0.2588, 0.7985, 0.6671], ["O", 0.0284, 0.7784, 0.7551], ["Be", 0.3643, 0.3462, 0.3391], ["Al", 0.3783, 0.7712, 0.3534], ["Be", 0.2959, 0.2718, 0.4493], ["O", 0.2961, 0.4149, 0.2998], ["O", 0.4765, 0.9275, 0.4673], ["O", 0.9048, 0.1383, 0.8097], ["Be", 0.7964, 0.9517, 0.5784], ["O", 0.3522, 0.213, 0.6613], ["Al", 0.8604, 0.6238, 0.6122], ["Be", 0.6649, 0.7082, 0.2908], ["Be", 0.0187, 0.3252, 0.5215], ["O", 0.5362, 0.1238, 0.2869], ["O", 0.5917, 0.493, 0.4143], ["Be", 0.7158, 0.8066, 0.4792], ["O", 0.2241, 0.2283, 0.5702], ["O", 0.9574, 0.2803, 0.3571], ["Be", 0.296, 0.8349, 0.4596], ["Al", 0.5878, 0.0527, 0.4141], ["Be", 0.3716, 0.2841, 0.6051], ["Be", 0.0676, 0.746, 0.5236], ["O", 0.8034, 0.0303, 0.3231], ["O", 0.838, 0.9357, 0.701], ["O", 0.2024, 0.8714, 0.4955], ["O", 0.8058, 0.2527, 0.2683], ["O", 0.7607, 0.6073, 0.8366], ["O", 0.7707, 0.7563, 0.3403], ["O", 0.5541, 0.7136, 0.4654], ["O", 0.7972, 0.1443, 0.7088], ["Be", 0.6987, 0.1979, 0.6849], ["O", 0.6922, 0.2217, 0.6257], ["Be", 0.1237, 0.0647, 0.8448], ["Be", 0.0933, 0.6927, 0.7963], ["Be", 0.6626, 0.3814, 0.4203], ["Be", 0.9014, 0.201, 0.2965], ["Be", 0.0131, 0.9088, 0.5988], ["O", 0.2895, 0.6746, 0.2938], ["Be", 0.7659, 0.2872, 0.5032], ["Al", 0.5821, 0.4193, 0.2609], ["O", 0.1744, 0.432, 0.5485], ["Be", 0.0508, 0.0872, 0.2529], ["O", 0.01, 0.0565, 0.8891], ["O", 0.0952, 0.6381, 0.5586], ["Al", 0.4249, 0.1928, 0.7217], ["O", 0.1813, 0.9842, 0.3514], ["Be", 0.8939, 0.0082, 0.8401], ["O", 0.8226, 0.4695, 0.5798], ["Be", 0.2219, 0.5903, 0.4239], ["Be", 0.1541, 0.5031, 0.767], ["O", 0.7562, 0.0834, 0.4344], ["Be", 0.6346, 0.2808, 0.7734], ["Be", 0.6461, 0.9375, 0.316], ["O", 0.2479, 0.4548, 0.6572], ["O", 0.1898, 0.9694, 0.8657], ["Be", 0.943, 0.5469, 0.4337], ["O", 0.0478, 0.6785, 0.857], ["O", 0.4283, 0.4692, 0.5875], ["O", 0.334, 0.6032, 0.3813], ["Be", 0.5119, 0.0331, 0.5235], ["O", 0.2946, 0.6796, 0.4788], ["Be", 0.684, 0.341, 0.5993], ["O", 0.1189, 0.78, 0.3003], ["Be", 0.1955, 0.8954, 0.757], ["Be", 0.2978, 0.5449, 0.3208], ["O", 0.3757, 0.6859, 0.5929], ["Be", 0.7863, 0.749, 0.8643], ["Be", 0.6599, 0.0865, 0.5925], ["O", 0.7981, 0.4951, 0.7457], ["Al", 0.0634, 0.1831, 0.7744], ["Be", 0.7394, 0.5777, 0.7753], ["O", 0.2631, 0.0405, 0.7354], ["O", 0.4341, 0.4861, 0.8541], ["O", 0.4928, 0.9737, 0.5819], ["Be", 0.8946, 0.6433, 0.8672], ["Be", 0.1932, 0.8543, 0.3549], ["Be", 0.7938, 0.1552, 0.7788], ["O", 0.0138, 0.5, 0.2997], ["Be", 0.525, 0.2096, 0.3345], ["O", 0.665, 0.5855, 0.5254], ["Al", 0.5374, 0.544, 0.4731], ["Al", 0.4123, 0.8416, 0.6282], ["Be", 0.8825, 0.9262, 0.3315], ["O", 0.5105, 0.6381, 0.6771], ["O", 0.024, 0.2099, 0.263], ["O", 0.5807, 0.186, 0.7213], ["O", 0.3691, 0.4002, 0.4855], ["Be", 0.0068, 0.4358, 0.3581], ["O", 0.7689, 0.4691, 0.261], ["Al", 0.1489, 0.0838, 0.397], ["Al", 0.3801, 0.3574, 0.8056], ["O", 0.7494, 0.8606, 0.8489], ["O", 0.5409, 0.9247, 0.3597], ["O", 0.8187, 0.5133, 0.3942], ["Be", 0.0882, 0.9032, 0.2997], ["O", 0.2673, 0.2665, 0.3869], ["Be", 0.301, 0.3807, 0.5447], ["Be", 0.1236, 0.7994, 0.6557], ["O", 0.2139, 0.1107, 0.4634], ["O", 0.4982, 0.8767, 0.693], ["Al", 0.8857, 0.1187, 0.3876], ["Be", 0.4634, 0.7764, 0.4756], ["O", 0.1001, 0.158, 0.7006], ["O", 0.5848, 0.2042, 0.3907], ["O", 0.9218, 0.7801, 0.8982], ["O", 0.9522, 0.006, 0.5967], ["Be", 0.135, 0.6507, 0.2911], ["O", 0.9383, 0.6234, 0.4868], ["Be", 0.6489, 0.6403, 0.6829], ["Be", 0.8255, 0.6724, 0.5032], ["Be", 0.1982, 0.0814, 0.6802], ["Be", 0.3913, 0.5911, 0.8519], ["O", 0.9261, 0.3838, 0.5041], ["O", 0.6683, 0.3387, 0.4815], ["Be", 0.0724, 0.8209, 0.8808], ["Be", 0.3416, 0.2333, 0.2085], ["H", 0.5033, 0.1443, 0.2534], ["H", 0.5247, 0.7675, 0.2532], ["H", 0.8156, 0.5702, 0.264], ["H", 0.7013, 0.1969, 0.2724], ["H", 0.2812, 0.9886, 0.8544], ["H", 0.9807, 0.9759, 0.9122], ["H", 0.1605, 0.5529, 0.8636], ["H", 0.5587, 0.9746, 0.7743]]}, "definitions": "The barrier for holes is the channel's valence edge less the insulator's, and that for electrons is the insulator's conduction edge less the channel's. By our own rule, the glass's valence edge passes over one filled level for every 20 anions, which in oxides usually puts it 0.2 to 0.7 eV under the highest, and with nitrogen can put it further. Its conduction edge passes over up to as many empty levels that are spread over fewer than ten atoms.", "run_times": ["r²SCAN and HSE06 on the channel in our DFT code, 2 runs (3 to 12 atoms): 8 to 30 s each on 16 vCPUs (AMD EPYC, Intel Xeon).", "melt, quench and vibrations of the glass with PET-MAD, 6 runs (147 atoms): 2,526 to 6,368 s each on 4 vCPUs (AMD EPYC).", "r²SCAN relaxation of the glass in our DFT code, 6 runs (147 atoms): 114 to 233 s each on 16 vCPUs (AMD EPYC).", "levels of the glass in our DFT code, once with HSE06 and twice with dielectric-dependent PBE0, 6 runs (147 atoms): 139 to 283 s each on 16 vCPUs (AMD EPYC, Intel Xeon).", "melt and quench of the film with PET-MAD, 16 runs (180 atoms): 2,249 to 5,730 s each on 4 vCPUs (AMD EPYC, Intel Xeon).", "relaxation of the sheet on the film with PET-MAD and D3, 16 runs (216 atoms): 363 to 1,248 s each on 4 vCPUs (AMD EPYC).", "r²SCAN+rVV10 relaxation of the stack in our DFT code, 16 runs (216 atoms): 49 to 238 s each on 16 vCPUs (AMD EPYC, Intel Xeon)."]}